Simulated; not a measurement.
{"fragment": "MoF6", "formula": "MoF6", "face": "tetragonal MoSi₂(112)", "about": "Part of a network of reactions for the thermal atomic layer deposition of MoSi2 on itself. The slab was cut from the crystal at rev-vdW-DF2's lattice (a = 3.215, c = 7.867 Å), and is 8.3 Å thick, with its lowest 57% of atoms held and Si outermost. In rev-vdW-DF2 it had the lowest surface energy of 19 endings of 9 low-index faces that aren't polar, each in its smallest cell, at chemical potentials midway between those of the film's equilibria with its two neighbouring solids. In rev-vdW-DF2's tests of this slab with Cl, CO and an adatom, a finer k-mesh than the energies' moved an energy of adsorption by up to 0.02 eV (1.8%), a wider cell (where the site was the same) by 0.03 eV (2.3%), and more held layers by 0.09 eV (7.4%), where the percentages are of those energies' mean size. Its outer atoms shift off their symmetric places, in patterns that lie within 0.02 eV a cell of one another. The film is taken to be this form of the crystal, though it may grow in another, or be amorphous.", "method": "Plane-wave PAW DFT. rev-vdW-DF2 made the structures and vibrations, from starts that learned potentials proposed, and r²SCAN+rVV10, optB88-vdW and RPBE are single points on those structures. optB88-vdW is close kin to rev-vdW-DF2, so their agreement shows little, and RPBE has no dispersion, so it binds large fragments too weakly. A star marks what is adsorbed. Each fragment is alone in its cell on a clean face, where a film that grows is crowded and rough. Energies are electronic, with no zero-point energy unless they say so. The slab is Mo24Si60, with its lowest 48 atoms held, in a cell of 1.24 nm² by 25 Å, with a dipole correction. Its k-mesh is 2×2 shifted for structures and 3×3 for energies, which are extrapolated from a Gaussian smearing of 0.2 eV. Each energy had a search for lower electronic states. rev-vdW-DF2's also tested for a magnet, and the other methods have spin only where it found one. Free molecules and solids were relaxed in rev-vdW-DF2 too, in cells and meshes of their own, and each method has one cutoff for them and the slab. Atoms count as bonded within 1.22 times the sum of their covalent radii plus 0.1 Å, and hollows of different stacking aren't told apart. Wavenumbers are with the slab held still, so by the reduced mass the stretch of a bond to one of its atoms is too low, by up to about half where that atom is much the lighter.", "search": "The learned potential PET-MAD relaxed 64 starts, which were made by bringing the free molecule down onto the face, so a form that lies behind a barrier isn't among them. It then tried 32 changes to the lowest. Another learned potential relaxed 96 more starts. DFT relaxed 3 of the proposed structures. Its metal stayed off the slab. ", "known_errors": ["Against 9 binding energies of H, O and small molecules on Ru, Rh and Ir, derived from measurements, the mean absolute error was 0.33 eV (29% of the mean size) in rev-vdW-DF2, 0.49 (43%) in r²SCAN+rVV10, 0.33 (29%) in optB88-vdW and 0.29 (25%) in RPBE. In rev-vdW-DF2, all of them were too strong. RPBE's error is mostly that of NH₃ and two alkanes, which it binds too weakly or not at all. In rev-vdW-DF2, 7 differences between them of over 0.2 eV (0.61 on average) were 25% off, and 100% had the right sign. So rev-vdW-DF2 missed our pass mark (0.2 eV and 25%, with differences under 50% off and 85% right in sign). Trends between faces are barely tested. No measured case had a halogen, a precursor or a large ligand, or was on Mo or a compound.", "In all 26 whole reactions that were checked against tabulated enthalpies (of metal halides, carbonyls and RuO₄), all four methods put the way from the gaseous precursor to the film too far uphill, by a mean 1.6 to 1.9 eV a molecule (47% to 57% of the mean size). Their spread doesn't show this error, and how it's shared among the steps is unknown.", "A random 75 early fragments were searched again, about three times as hard and from another seed. In rev-vdW-DF2 that found a state over 0.1 eV lower (3% of a mean formation energy) in 6 of them, by at most 0.8 eV. The larger ones among them had had about 50 to 65 starts on PET-MAD, where later ones have 112."], "adsorption_energy_eV": {"reaction": "MoF6(g) → MoF6*", "rev-vdW-DF2": -2.46, "r²SCAN+rVV10": -3.16, "optB88-vdW": -2.69, "RPBE": -1.92, "range": "1.24 eV, 48% of their mean size (0.70 eV without RPBE)", "signs": "agree"}, "formation_energy_eV": {"reaction": "Mo(solid) + 6 HF(g) → MoF6* + 3 H2(g)", "rev-vdW-DF2": -3.9, "r²SCAN+rVV10": -4.7, "optB88-vdW": -4.56, "RPBE": -3.06, "range": "1.64 eV, 40% of their mean size (0.80 eV without RPBE)", "signs": "agree"}, "desorption": {"about": "Whole, by detailed balance with an ideal gas, assuming that every collision sticks with no barrier, on 15 sites a nm². It may react sooner. The adsorbate's atoms vibrate harmonically on a rigid slab, with imaginary modes and those under 50 cm⁻¹ raised to that, which understates the entropy of what is loosely bound.", "°C": [200, 300, 400], "rev-vdW-DF2_zero_point_change_on_adsorbing_eV": -0.03, "free_energy_of_adsorption_at_10_Pa_eV": {"rev-vdW-DF2": [-1.36, -1.14, -0.92], "r²SCAN+rVV10": [-2.05, -1.83, -1.62], "optB88-vdW": [-1.58, -1.36, -1.15], "RPBE": [-0.81, -0.6, -0.38]}, "log10_rate_constant_per_s": {"rev-vdW-DF2": [-10.7, -6.3, -3.2], "r²SCAN+rVV10": [-18.1, -12.4, -8.4], "optB88-vdW": [-13.1, -8.3, -4.9], "RPBE": [-4.9, -1.5, 0.8], "range": [13.2, 10.9, 9.2], "range_without_RPBE": [7.4, 6.1, 5.2]}}, "in_rev-vdW-DF2": {"bonded": "F to 1 Si (×2)", "bonds_to_the_slab_Å": {"F5–Si(s)": [1.7], "F7–Si(s)": [1.69]}, "own_bonds_Å": {"Mo1–F2": 1.87, "Mo1–F3": 1.87, "Mo1–F4": 1.86, "Mo1–F5": 2.35, "Mo1–F6": 1.86, "Mo1–F7": 2.4}, "bader_charge_e": -1.61, "bader_charges_e": {"Mo1": 2.46, "F2": -0.61, "F3": -0.61, "F4": -0.56, "F5": -0.86, "F6": -0.56, "F7": -0.86}, "work_function_eV": {"clean": 4.58, "with_it": 5.53}, "moment_of_the_cell_μB": 1.71, "largest_move_of_a_slab_atom_Å": 0.14, "wavenumbers_cm-1": "22 47 64 72 81 114 125 145 151 161 191 205 210 217 225 479 500 578 637 641 687", "poses_and_their_eV_above_it_on_the_structures_mesh": [["F to 1 Si (×2)", 0.0], ["F to 1 Si (×2)", 0.02]], "structure_Å": "Mo1 0.00 0.00 3.03; F2 -1.29 1.20 2.40; F3 1.25 -1.24 2.39; F4 -0.93 -0.97 4.32; F5 1.39 1.42 1.77; F6 0.92 0.96 4.33; F7 -1.39 -1.47 1.76; Si(s) 1.62 1.57 0.09; Si(s) -1.44 -1.63 0.08"}, "run_times": ["a search for a fragment's poses with the learned potential PET-MAD (91 atoms): 348 s on 16 vCPUs (AMD EPYC).", "relaxations with a learned potential, and not DFT (91 atoms): 11 s on one shared H100.", "rev-vdW-DF2 relaxation of a slab, 4 runs (84 to 91 atoms): 23 to 131 s each on 16 vCPUs (AMD EPYC).", "rev-vdW-DF2 single point on a slab, with a search for lower electronic states, 3 runs (84 to 91 atoms): 16 to 186 s each on 16 vCPUs (AMD EPYC).", "r²SCAN+rVV10 single point on a slab, with a search for lower electronic states, 2 runs (84 to 91 atoms): 92 to 264 s each on 16 vCPUs (AMD EPYC).", "optB88-vdW single point on a slab, with a search for lower electronic states, 2 runs (84 to 91 atoms): 29 to 185 s each on 16 vCPUs (AMD EPYC).", "RPBE single point on a slab, with a search for lower electronic states, 2 runs (84 to 91 atoms): 41 to 126 s each on 16 vCPUs (AMD EPYC).", "rev-vdW-DF2 force constants of an adsorbate by finite differences in the DFT code, 2 runs (91 atoms): 246 to 350 s each on 16 vCPUs (AMD EPYC)."]}